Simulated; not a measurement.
{"formula": "Zr2PbC", "space_group": "P6_3/mmc", "property": "surface energy and work function", "of": {"face": "(1 0 -1 1)", "terminations": ["Zr, with C at 1.20 Å beneath it as cut", "Pb, with Zr at 0.48 Å and C at 1.21 Å beneath it as cut"]}, "method": {"name": "r²SCAN on a slab", "program": "dft", "known_error": "In our r²SCAN tests, work functions were 0.2 eV too low on average and up to 0.7 (37 faces of 16 crystals), and five elements' mean surface energies within 21% of measurement; compounds' are untested."}, "notes": ["The surface stress is rough: in our test on one face of a metal, it went from 0.8 to 1.9 N/m with the mesh and the thickness.", "The cut isn't flat, but goes round some atoms.", "The cut breaks 23.2 Zr–Zr (3.14 to 3.41 Å), 9.7 Zr–Pb (3.18 Å), 7.7 Pb–Pb (3.41 Å) and 7.7 Zr–C (2.32 Å) bonds per nm², for the two new faces together.", "The slab's two sides differ, so its energy and stress are their means, and any pair of numbers is in the order of the terminations.", "The slab is bare and stoichiometric. A learned potential (PET-OMat) chose its cut and starting positions, from which r²SCAN relaxed it, with its middle held. A reconstruction may have been missed, and no other thickness was tried.", "The values leave out spin–orbit coupling."], "structure": {"cell": {"a": 3.407, "c": 14.862}, "sites": [["Zr", "4f", "1/3", "2/3", 0.5821], ["Pb", "2c", "1/3", "2/3", 0.25], ["C", "2a", 0, 0, 0]], "relaxed_in": "r²SCAN", "starting_structure": "a calculated one from the Materials Project", "slab": {"atoms": 32, "thickness_A": 11.6, "surface_cell": {"a": 3.41, "b": 15.25, "gamma": 83.6}}}, "values": {"mean_surface_energy_J_per_m2": 1.63, "work_function_eV": [3.26, 3.73], "mean_tensile_surface_stress_averaged_over_directions_N_per_m": 2.2, "outer_atoms_move_out_from_slab_middle_A": [{"Zr": -0.27}, {"Pb": 0.1}]}, "ground_state": {"method": "r²SCAN", "program": "dft", "energy_above_hull_meV_per_atom": 0, "magnetic_order": "none"}, "run_times": {"this_property": ["The learned potential PET-OMat, first guess at the structure, which DFT may not use (8 atoms): 8 s on 4 vCPUs (Intel Xeon).", "The learned potential PET-OMat, screening and relaxations of candidate slabs, 3 runs (at most 112 atoms): from 42 s (1 face) to 2.6 min (14 faces) on 16 vCPUs, summing to 4.4 min.", "r²SCAN relaxation in a fixed cell, 2 runs (cell with vacuum): 20 s (8 atoms, 121 k-points, 4 steps) and 3.5 min (32 atoms, 33 k-points, 5 steps) on 4 vCPUs (Intel Xeon).", "r²SCAN single point, 5 runs: from 15 s (8 atoms, 1,280 k-points) to 1.8 min (32 atoms, 64 k-points, cell with vacuum) on 4 vCPUs, summing to 4.3 min.", "r²SCAN relaxation in a fixed cell (32 atoms, 33 k-points, cell with vacuum, 5 steps): 35 s on 16 vCPUs (AMD EPYC 9R45).", "r²SCAN single point (32 atoms, 64 k-points, cell with vacuum): 10 min on 4 vCPUs (Intel Xeon Platinum 8259CL).", "Together these used 2.6 vCPU-hours.", "These runs were for 3 cuts of its faces together."]}}